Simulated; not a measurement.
{"formula": "Cu2InAlSe2S2", "space_group": "C2", "property": "Pockels effect", "method": {"name": "r²SCAN perturbation theory for χ⁽²⁾, the Raman tensors, the Born charges and the vibrations at Γ, in a clamped cell at 0 K and at low optical frequency", "program": "The DFT code, with our own scripts for combining those by Veithen, Gonze and Ghosez's formula", "known_error": "In our tests on three crystals whose gaps in r²SCAN are under 1.5 eV, CdSe's r was 0.9 times the measured one, GaAs's 1.4 times, and CuCl's had the wrong sign."}, "notes": ["r is in Voigt's notation, with x along a, y along b and z normal to both. Symmetry gives the entries that aren't listed, and all change sign in the inverted crystal.", "Each largest value is over all polarisations of the light and directions of the field. The field's sense, which isn't given, is the one that makes r positive, and its parts' signs follow that.", "A field E changes the refractive index n by −n³rE/2.", "Copper's filled 3d levels lie too high in r²SCAN, which often makes the gap far too narrow, so the electrons' response may be several times too large.", "The electrons' and the ions' parts are given for the six largest entries only.", "The remaining notes are on the crystal's structure and ground state.", "r²SCAN puts Cu's and Ag's filled d levels too high, so such a compound's gap is typically 0.6 to 1.1 eV too narrow, and can close."], "values": {"largest_r_pm_per_V": 3.18, "largest_n3r_pm_per_V": 67.9, "largest_n3r_over_the_permittivity_along_the_field_pm_per_V": 6.63, "of_the_largest_r": {"light_polarised": "at θ = 41° from z and φ = 65° from x", "field": "at θ = 44° from z and φ = 66° from x", "electrons_part_pm_per_V": 2.39, "ions_part_pm_per_V": 0.8, "clamped_permittivity_along_the_field": 10.2, "vibrations_that_give_most": [{"frequency_cm-1": 207, "part_pm_per_V": 0.68, "kinetic_energy": "75% on Se and 18% on In"}, {"frequency_cm-1": 313, "part_pm_per_V": -0.42, "kinetic_energy": "89% on S"}, {"frequency_cm-1": 138, "part_pm_per_V": 0.38, "kinetic_energy": "59% on Cu and 29% on Se"}]}, "r_pm_per_V": {"r32": -2.2, "r43": -2.07, "r41": -1.38, "r63": -1.31, "r52": -1.3, "r61": 1.02, "r22": -0.8, "r12": 0.79}, "electrons_parts_pm_per_V": {"r32": -1.06, "r43": -1.08, "r41": -1.48, "r63": -1.47, "r52": -1.46, "r61": -0.24}, "ions_parts_pm_per_V": {"r32": -1.13, "r43": -0.99, "r41": 0.1, "r63": 0.16, "r52": 0.15, "r61": 1.26}, "refractive_indices_for_light_polarised": {"along b": 2.761, "along c": 2.762, "at θ = 45° from z and φ = 0° from x": 2.783}}, "structure": {"cell": {"a": 7.822, "b": 11.093, "c": 5.544, "beta": 134.79}, "sites": [["Cu", "2a", 0, 0, 0], ["Cu", "2b", 0, 0.7211, 0.5], ["In", "2a", 0, 0.4867, 0], ["Al", "2b", 0, 0.2293, 0.5], ["Se", "4c", 0.2315, 0.8518, 0.9993], ["S", "4c", 0.2331, 0.1162, 0.478]], "relaxed_in": "r²SCAN", "starting_structure": "a calculated one from the Open Quantum Materials Database"}, "ground_state": {"method": "r²SCAN", "program": "dft", "energy_above_hull_meV_per_atom": 45, "magnetic_order": "none"}, "notes_on_the_results": {"notes": ["The electrons' response keeps r²SCAN's own gap, which is about 0.9 eV on its k-mesh, though a mesh can miss the band edges. The cell is clamped, as above its acoustic resonances, so the part that a piezoelectric strain adds is left out.", "The product n³r is largest for about the same light and field as r.", "The ratio of n³r to the clamped permittivity along the field is largest for about the same light and field as r."]}, "run_times": {"this_property": ["r²SCAN DFPT Raman tensors and χ⁽²⁾ with their ground state (8 atoms, 4×4×4 k-mesh, 588-point k-mesh for the density and further k-points of its own for the field's response): 17 min on 16 vCPUs (AMD EPYC).", "r²SCAN DFPT Γ-point phonons, permittivity and Born charges with their ground state (8 atoms, 128 k-points, 432-point k-mesh for the density and further k-points of its own for the field's response): 2.0 min on 16 vCPUs (AMD EPYC).", "Together these used 5.1 vCPU-hours."]}}